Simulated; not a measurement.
{"formula": "Mn2GaB2", "space_group": "Cmmm", "property": "altermagnetism and spin splitting", "method": {"name": "r²SCAN", "program": "dft", "known_error": "Its classing of a given order agreed with a second analysis for all 137 antiferromagnets in our tests, so it is as sure as the calculated order and structure."}, "notes": ["The remaining notes are on the crystal's structure and ground state.", "r²SCAN can give a metal moments that are too large, or that the real one lacks, and can choose the wrong order."], "values": {"is_altermagnet": false, "largest_spin_moment_within_a_sphere_μB": 2.81}, "structure": {"cell": {"a": 2.983, "b": 10.921, "c": 3.054}, "sites": [["Mn", "4i", 0, 0.1422, 0], ["Ga", "2c", 0.5, 0, 0.5], ["B", "4j", 0, 0.2906, 0.5]], "relaxed_in": "r²SCAN", "starting_structure": "a calculated one from the Open Quantum Materials Database"}, "ground_state": {"method": "r²SCAN", "program": "dft", "energy_above_hull_meV_per_atom": 89, "magnetic_order": "antiferromagnetic"}, "notes_on_the_results": {"notes": ["In the calculated order, spins are parallel out to 2.98 Å, and opposed in all of the Mn–Mn pairs at 3.05 Å and in none at 3.10 Å. The real crystal's pattern can be another.", "It isn't an altermagnet, since a translation takes one spin's atoms to the other's, which makes the two spins' bands the same at every k-point. None of the orders that were searched is one."]}}